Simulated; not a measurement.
{"formula": "Sc6Ni16Ge7", "space_group": "Fm-3m", "property": "orbital make-up of the electronic states", "method": {"name": "r²SCAN, with Löwdin's projections of the states", "program": "our DFT code", "known_error": "In our tests on 61 crystals, our DFT code and VASP agreed within 0.05 eV on a centre and 1 point on a share nine times in ten, but another choice of orbitals often changes a share by 10 to 60% of itself, and typically moves a centre by 0.1 eV, or by 0.3 for an early metal's d and 0.7 for a metal's p."}, "notes": ["Our DFT code projects the states on free atoms' orbitals, made orthogonal by Löwdin's method, and our own script averages over energy, so counts and shares are approximate.", "A shell's centre is the mean energy of the middle 80% of its filled states, over all its element's atoms, and its marks are the means around their 10% and 90% points. Its count includes its share of the bonds, so a formally empty shell has one too.", "Energies are from the Fermi level, and states are counted down to −12 eV, or −17 for Sc 3d, Ge 4s and Ge 4p. A shell may have gaps between its marks, so its centre is a mean and needn't be a level. Weight in a distant band can pull a mark far out, and the centre too.", "Densities of states are of both spins, and are converged to about 5%, except beside narrow peaks and in dips. Those at the Fermi level are averaged over about 0.1 eV, so beside a steep edge they take in its tail.", "The rest of the states lies in shells that aren't named, such as most elements' outer s, or in no orbital, as between the atoms. Most metals' empty p shells aren't projected on, so their neighbours' counts and shares take in part of that weight.", "The d shell of Sc is wide enough to take in part of the neighbours' states, so its weight in the filled states and at the Fermi level can be too high."], "caution": "The crystal's structure or ground state is in some doubt; see the notes after the results.", "values": {"filled_shells": {"Sc 3d": {"electrons_per_atom": 1.9, "centre_eV": -2.21, "lower_mark_eV": -6.1, "upper_mark_eV": -0.3}, "Ni 3d": {"electrons_per_atom": 8.9, "centre_eV": -2.1, "lower_mark_eV": -3.8, "upper_mark_eV": -0.9}, "Ge 4s": {"electrons_per_atom": 1.4, "centre_eV": -9.98, "lower_mark_eV": -11.1, "upper_mark_eV": -5.9}, "Ge 4p": {"electrons_per_atom": 3.4, "centre_eV": -4.24, "lower_mark_eV": -6.3, "upper_mark_eV": -1.2}}, "states_at_the_fermi_level_per_eV_per_atom": 0.66, "mean_states_per_eV_per_atom_in_ranges_from_the_fermi_level": {"−1.5 to 0 eV": 1.12, "−0.3 to 0 eV": 0.72, "0 to 0.3 eV": 0.62, "0 to 1.5 eV": 0.48}, "shares_at_the_fermi_level_percent": {"Ni 3d": 54, "Sc 3d": 21, "Ge 4p": 12, "Ge 4s": 2, "the rest": 11}, "states_at_the_fermi_level_per_eV_per_atom_of_its_element": {"Sc 3d": 0.69, "Ni 3d": 0.65, "Ge 4s": 0.043, "Ge 4p": 0.33}}, "structure": {"cell": {"a": 11.553}, "sites": [["Sc", "24e", 0.2869, 0, 0], ["Ni", "32f", 0.12, 0.12, 0.12], ["Ni", "32f", 0.3306, 0.3306, 0.3306], ["Ge", "4a", 0, 0, 0], ["Ge", "24d", 0, 0.25, 0.25]], "relaxed_in": "r²SCAN", "starting_structure": "a calculated one from the Materials Project"}, "ground_state": {"method": "r²SCAN", "program": "our DFT code", "energy_above_hull_meV_per_atom": 0, "magnetic_order": "ferromagnetic", "kind_of_order_is_decided_in_this_method": false}, "notes_on_the_results": {"notes": ["Within 1.5 eV of the Fermi level the density of states, per eV and atom and averaged over about 0.1 eV, is highest (2.66) at the lower end of that range. Within 1.5 eV of the Fermi level it is lowest (0.29) at +0.95 eV.", "The remaining notes are on the crystal's structure and ground state.", "The magnetic order is undecided, since the lowest states are too close to rank with confidence. DFT often gives a metal weak moments that the real one lacks, so this one's may not be real."]}, "run_times": {"this_property": ["Our DFT code, r²SCAN single point with density of states (29 atoms, 6×6×6 k-mesh, 10×10×10 k-mesh for the density of states, spin-polarised): 2.5 min on 16 vCPUs (AMD EPYC)."]}}